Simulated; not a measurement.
{"formula": "Ag3VSeS3", "space_group": "R3m", "property": "relaxed structure and formation energy", "method": {"name": "r²SCAN+rVV10", "program": "dft", "known_error": "On compounds with a large volume per atom in our tests, it missed measured formation enthalpies by 0.06 eV per atom and volumes by 1.7% on average. Its competing phases and elements may have used any of our builds. Put on one zero, their energies agreed within 0.13 meV per atom in nine of ten, but about one magnetic run in fifty ended in another state."}, "notes": ["A learned potential took the relaxation's first steps, and DFT finished it. No distortion of lower symmetry was looked for, except any that an order of spins or orbitals brings, so the crystal may be unstable against one.", "The hull is built from a list of measured and predicted phases of these elements, in the same method. Most of those were relaxed by a learned potential and then loosely by DFT, which in a few left the potential's cell as it was.", "In our tests the cohesive energies of 22 transition metals missed by 0.4 eV per atom on average, and a compound carries its elements' errors in proportion.", "The formation energy is relative to fcc Ag, bcc V, trigonal Se and orthorhombic S₈.", "Our list of phases has no other structure of this formula, so none was compared.", "r²SCAN+rVV10 puts Cu's and Ag's filled d levels too high, so such a compound's gap is typically 0.6 to 1.1 eV too narrow, and can close."], "structure": {"cell": {"a": 8.577, "c": 9.94}, "sites": [["Ag", "9b", 0.1675, 0.8325, 0], ["V", "3a", 0, 0, 0.1646], ["Se", "3a", 0, 0, 0.4075], ["S", "9b", 0.1921, 0.8079, 0.7553]], "relaxed_in": "r²SCAN+rVV10", "before_relaxation": {"source": "a calculated one from the Open Quantum Materials Database", "space_group": "R3m", "cell": {"a": 8.62, "c": 10.345}, "sites": [["Ag", "9b", 0.1655, 0.8345, 0], ["V", "3a", 0, 0, 0.1696], ["Se", "3a", 0, 0, 0.4029], ["S", "9b", 0.1919, 0.8081, 0.7629]]}}, "values": {"formation_energy_eV_per_atom": -0.395, "energy_above_hull_meV_per_atom": 81, "cohesive_energy_eV_per_atom": 3.69, "band_gap_eV": 0.85, "gap_is_direct": false, "least_direct_gap_eV": 1.07, "density_g_per_cm3": 4.32, "volume_Å3_per_atom": 26.39, "magnetic_order": "none", "dimensions_of_bonding": 3, "is_polar": true, "nearest_neighbours_Å": {"V–S": 2.23, "V–Se": 2.41, "Ag–S": 2.46}, "neighbours": {"Ag": "3 S (1 at 2.46 and 2 at 2.48 Å), 1 Se at 2.57 Å and 2 V at 2.98 Å [AgS₃Se tetrahedron, angles 94 to 117°]", "V": "3 S at 2.23 Å, 1 Se at 2.41 Å and 6 Ag at 2.98 Å [VS₃Se tetrahedron]", "Se": "1 V at 2.41 Å and 3 Ag at 2.57 Å", "S": "1 V at 2.23 Å and 3 Ag (1 at 2.46 and 2 at 2.48 Å)"}, "lowest_mixture_of_other_formulas": [{"formula": "Ag2V3SeS6", "space_group": "P-62m", "share_of_atoms": 0.5, "formation_energy_eV_per_atom": -0.84, "structure_is_by_analogy": true}, {"formula": "Ag2Se", "space_group": "P2_12_12_1", "share_of_atoms": 0.25, "formation_energy_eV_per_atom": -0.125, "structure_is_from": "the Materials Project"}, {"formula": "AgS2", "space_group": "Pa-3", "share_of_atoms": 0.125, "formation_energy_eV_per_atom": -0.093, "structure_is_by_analogy": true}, {"formula": "Ag2S", "space_group": "P2_1/c", "share_of_atoms": 0.125, "formation_energy_eV_per_atom": -0.107, "structure_is_from": "the Materials Project"}], "energy_above_that_mixture_meV_per_atom": 81}, "notes_on_the_results": {"notes": ["Through its 1 Se and 3 S, Ag shares edges with 2 V, and corners with 8 Ag (Ag–S/Se–Ag 112 to 121°). Through its 1 Se and 3 S, V shares edges with 6 Ag.", "No lower state came from starting with parallel spins.", "The band gap is indirect, from the zone-boundary point k = (0, 1, 0.5) to Γ. The least direct gap lies at the zone-boundary point k = (0.5, 0.5, 0). Here k is in the reciprocal axes of the conventional cell."]}, "run_times": {"relaxation_and_ground_state": ["The learned potential PET-OMat, first guess at the structure, which DFT may not use (8 atoms): 12 s on 4 vCPUs (AMD EPYC).", "r²SCAN+rVV10 single point, 5 runs (8 atoms): from 8 s (54 k-points, light settings) to 19 s (54 k-points, spin-polarised) on 4 vCPUs (AMD EPYC), summing to 68 s.", "r²SCAN+rVV10 relaxation (8 atoms, 108 k-points, 7 steps): 25 s on 4 vCPUs (AMD EPYC).", "r²SCAN+rVV10 single point with band energies (8 atoms, 112 k-points, bands at 103 k-points): 12 s on 16 vCPUs (AMD EPYC).", "r²SCAN+rVV10 single point with band energies, 2 runs (8 atoms, 112 k-points): 16 s (bands at 12 k-points) and 17 s (bands at 36 k-points) on 4 vCPUs (AMD EPYC).", "Together these used 12 vCPU-minutes."]}}